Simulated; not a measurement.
{"formula": "CaGa2S4", "space_group": "Fddd", "property": "doping limits", "method": {"name": "r²SCAN supercells of the charged native defects, at one k-point, corrected for their size, and set against HSE06's band edges", "program": "VASP 6.6.1, with our DFT code for the band edges and the permittivity, and pydefect 0.10.1 for the correction", "known_error": "Where two crystals' limits differed by 0.75 eV or more, the one with the lower value had reached the higher measured carrier density in 26 of 26 p-type pairs, mostly against three oxides, and 36 of 47 n-type ones, and in wide gaps the limits can be too hopeful by 0.7 eV or more."}, "notes": ["The limits are from vacancies of Ca, Ga and S; interstitial Ca, Ga and S; the antisites S on Ca, S on Ga, Ca on S, Ga on S, Ga on Ca and Ca on Ga. Of the sites of S, only three were calculated. Net charges are in brackets, with any spin. With its electrons paired, each is taken at its usual charges, or, if it has none, at growing charges of both signs, up to one that is too great for it, and beyond 4 only as far as its ions' full charges lead. Unpaired electrons are tried where one of those states has a level for them. A listed state needn't be the defect's stable one anywhere in the gap, and at a high charge may include carriers that the host traps beside it. The supercell has 56 atoms, and its images lie 11.8 Å apart. There, at one mean-value k-point, away from Γ, VASP relaxed 144 defect structures with PBEsol, and then, with r²SCAN, each defect's best at each charge that it held. A relaxation stops, often at its first step in the second functional, once it is predicted to gain under 4 meV more in the first or 8 meV in the second, and that gain is counted. One that runs out of steps may have up to 50 meV left. The size correction (after Kumagai and Oba) uses a static permittivity of 8.9 to 11.3 by axis.", "A limit is the Fermi level at which the first of these native defects costs nothing, and says nothing of whether a dopant dissolves or is shallow.", "The remaining notes are on the crystal's structure and ground state.", "The gap in r²SCAN is typically 20 to 30% too narrow, by our tests."], "structure": {"origin_choice": 2, "cell": {"a": 12.15, "b": 20.129, "c": 20.23}, "sites": [["Ca", "8a", 0.125, 0.125, 0.125], ["Ca", "8b", 0.125, 0.125, 0.625], ["Ca", "16g", 0.125, 0.125, 0.3728], ["Ga", "32h", 0.0861, 0.3043, 0.2498], ["Ga", "32h", 0.1243, 0.2617, 0.7507], ["S", "32h", 0.0008, 0.3439, 0.4986], ["S", "32h", 0.0015, 0.2502, 0.6653], ["S", "32h", 0.0014, 0.0002, 0.9147], ["S", "32h", 0.0158, 0.0814, 0.7512]], "relaxed_in": "r²SCAN", "starting_structure": "a calculated one from the Materials Project"}, "values": {"host_band_gap_eV": 3.95, "p_type_limit_above_valence_band_eV": 0.21, "n_type_limit_below_conduction_band_eV": 1.07, "growth_for_these_limits": "the best for each doping"}, "ground_state": {"method": "r²SCAN", "program": "our DFT code", "energy_above_hull_meV_per_atom": 0, "magnetic_order": "none"}, "notes_on_the_results": {"notes": ["Aligned by the mean electrostatic potential, HSE06's valence-band top lies 0.39 eV below r²SCAN's, and its conduction-band bottom 0.34 eV above r²SCAN's, whose gap is 3.22 eV with the supercell's settings. The chemical potentials are bounded by the crystal's competing phases, calculated in our DFT code with r²SCAN at 0 K. Any lower form of its own formula is ignored.", "p-type limit: 0.21 eV, counted from the valence-band top into the gap. With the Fermi level there, interstitial Ca (2+) costs nothing. This is in the growth that favours p-type doping most, with chemical potentials, counted from the elements at 0 K, of −5.17 eV for Ca, −2.03 eV for Ga and 0.00 eV for S, in equilibrium with elemental S and solid Ga₂S₃ from the Materials Project.", "In that growth, with the Fermi level at the valence-band top, the formation energies, in the order in which the donors would pin it, are −0.42 eV for interstitial Ca (2+), −0.24 eV for the S vacancy (2+), −0.30 eV for interstitial Ga (3+), 0.50 eV for Ca on S (4+), 0.91 eV for S on Ca (4+), 0.90 eV for S on Ca (3+, spin 1/2), 0.63 eV for S on Ga (2+, spin 1/2), 0.97 eV for S on Ga (3+), 0.68 eV for interstitial Ga (2+, spin 1/2), 1.38 eV for Ga on S (3+), 2.61 eV for Ga on S (5+), 2.14 eV for Ga on S (4+, spin 1/2), 1.09 eV for S on Ca (2+), 1.16 eV for Ga on Ca (2+, spin 1/2), 1.76 eV for Ca on S (3+, spin 1/2), 0.76 eV for Ga on Ca (+), 1.03 eV for S on Ga (+), 1.28 eV for interstitial Ga (+), 2.72 eV for Ga on S (2+, spin 1/2), 2.75 eV for Ca on S (2+), 1.40 eV for S on Ca (+, spin 1/2), 2.29 eV for the S vacancy (+, spin 1/2), 3.77 eV for Ga on S (+) and 5.13 eV for Ca on S (+, spin 1/2). Where a defect costs more at a greater charge, by these energies it never takes that charge with the Fermi level in the gap. Interstitial Ca (2+) has 8 S at 2.90 to 3.09 Å, 4 Ga at 3.14 to 3.47 Å and 2 Ca at 3.45 to 3.52 Å.", "n-type limit: 1.07 eV, counted from the conduction-band bottom into the gap. With the Fermi level there, the Ca vacancy (2−) costs nothing. This is in the growth that favours n-type doping most, with chemical potentials, counted from the elements at 0 K, of −3.72 eV for Ca, −0.35 eV for Ga and −1.20 eV for S, in equilibrium with solid CaS from the Materials Project and solid GaS from the Materials Project.", "In that growth, with the Fermi level at the conduction-band bottom, the formation energies, in the order in which the acceptors would pin it, are −2.14 eV for the Ca vacancy (2−), −1.94 eV for the Ga vacancy (3−), −0.99 eV for interstitial S (2−), −0.49 eV for Ga on Ca (−), −0.04 eV for Ca on Ga (−), −0.03 eV for the S vacancy (2−), 0.03 eV for the Ga vacancy (2−, spin 1/2), 0.49 eV for S on Ca (4−), 0.46 eV for S on Ca (2−), 0.75 eV for S on Ca (3−, spin 1/2), 0.77 eV for Ga on S (3−), 0.93 eV for Ga on S (2−, spin 1/2), 2.32 eV for Ca on S (4−), 0.72 eV for the S vacancy (−, spin 1/2), 2.73 eV for Ca on S (3−, spin 1/2), 0.95 eV for the Ca vacancy (−, spin 1/2), 1.18 eV for interstitial S (−, spin 1/2), 2.84 eV for Ca on S (2−), 1.80 eV for Ga on S (−), 3.08 eV for S on Ca (−, spin 1/2) and 3.78 eV for Ca on S (−, spin 1/2). Where a defect costs more at a greater charge, by these energies it never takes that charge with the Fermi level in the gap. Around the Ca vacancy (2−), its 8 nearest S (at first 3.01 to 3.04 Å away) move about 0.1 Å outwards.", "HSE06 often falls short in a gap this wide. DD-RSH-CAM, a hybrid whose exact exchange follows the crystal's screening in r²SCAN, puts the band edges 4.7 eV apart, by our DFT code and without spin–orbit coupling. With its edges in place of HSE06's, the same defects would give a p-type limit of 0.55 eV and an n-type limit of 1.47 eV. In our tests on four oxides and nitrides, published n-type limits lay within about 0.2 eV of DD-RSH-CAM's, and three p-type ones between the two hybrids'.", "S on Ca (5+) is left out, since it doesn't hold that charge here, and takes electrons from the valence band or from distant atoms. Whether a defect holds a charge was tested only in PBEsol or r²SCAN, so a state that is left out might be held with the Fermi level between r²SCAN's band edge and HSE06's. The p-type limit lies beyond r²SCAN's own band edge, so such a state could pin the Fermi level sooner. A hole or an electron in a wide orbital that is made of a band's own states is taken to move with that band's edge from r²SCAN to HSE06. The formation energies above include that change, which is 0.39 eV for Ga on Ca (2+, spin 1/2)."]}, "run_times": {"this_property": ["Our DFT code, r²SCAN single point (56 atoms, 2×2×2 k-mesh): 32 s on 4 vCPUs (AMD EPYC).", "Our DFT code, HSE06 single point with band energies (56 atoms, 4 k-points, bands at 4 k-points): 9.2 min on 32 vCPUs (AMD EPYC).", "Our DFT code, r²SCAN single point with band energies (56 atoms, 3×3×3 k-mesh, bands at 4 k-points): 23 s on 16 vCPUs (AMD EPYC).", "Our DFT code, r²SCAN DFPT Γ-point phonons, permittivity and Born charges with their ground state (56 atoms, 2×2×2 k-mesh, further k-points of its own for the field's response): 4.0 min on 16 vCPUs (AMD EPYC).", "pydefect, finite-size charge corrections, 189 runs: 2 to 4 s each on 4 vCPUs, summing to 7.2 min.", "Our DFT code, r²SCAN DFPT permittivity and Born charges with their ground state (56 atoms, 2×2×2 k-mesh, further k-points of its own for the field's response): 92 s on 16 vCPUs (AMD EPYC).", "Our DFT code, RPA@r²SCAN dielectric matrix at one q-point with its ground state (56 atoms, 1 k-point, 5,160 empty bands, 100 eV screening cutoff): 10 min on 16 vCPUs (AMD EPYC).", "Our DFT code, DD-RSH-CAM single point (56 atoms, 4 k-points): 2.8 min on 32 vCPUs (AMD EPYC).", "Our DFT code, DD-RSH-CAM's screened stand-in single point with band energies (56 atoms, 4 k-points, bands at 4 k-points): 8.0 min on 32 vCPUs (AMD EPYC).", "Its runs, timed or not, include those on the perfect crystal, and any on an element, but not those behind its hull of competing phases."]}}